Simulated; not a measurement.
{"formula": "Sr2VN3", "space_group": "C2/c", "property": "point defect", "of": {"defect": "interstitial Sr"}, "method": {"name": "r²SCAN supercell at one k-point, searched from several starting structures in PBEsol, corrected for its size, and set against HSE06's band edges", "program": "VASP 6.6.1, with our DFT code for the band edges and the permittivity, and pydefect 0.10.1 for the correction", "known_error": "This sort of defect wasn't checked systematically, but donors' levels deeper than 0.1 eV were 0.4 eV from measured ones on average, and anion vacancies' 0.6 eV; formation energies were 0.5 eV off for Schottky and Frenkel pairs, nearly all in halides, and a like calculation of neutral oxygen vacancies was 0.8 eV off."}, "notes": ["Charges from +2 to 0 were calculated, in a supercell of 72 atoms whose images lie 10.2 Å apart. There, at one mean-value k-point, away from Γ, VASP relaxed six defect structures with PBEsol, and then, with r²SCAN, the best at each charge that the defect held. A relaxation stops, often at its first step in the second functional, once it is predicted to gain under 4 meV more in the first or 8 meV in the second, and that gain is counted. One that runs out of steps may have up to 50 meV left. The size correction (after Kumagai and Oba) uses a static permittivity of 15 to 25 by axis.", "Only its likeliest places were calculated, so a lower one may have been missed. Only the nearest neighbours are listed, so longer bonds may be left out. HSE06 often makes so wide a gap too narrow, by a few tenths of an eV or, in the widest, by over 2 eV, so levels may lie further from one edge or both than is given, and one just inside the true gap may be missed. The edges' error also passes into the formation energies of charged states, and of those with a shallow or localised carrier.", "The remaining notes are on the crystal's structure and ground state.", "The gap in r²SCAN is typically 20 to 30% too narrow, by our tests."], "caution": "Some of these results are doubtful; see the notes after them.", "values": {"host_band_gap_eV": 2.54, "stable_charges": [2, 1], "further_charges_may_be_stable": true, "transition_levels": [{"charges": "+2/+1", "above_valence_band_eV": null, "below_conduction_band_eV": null}], "formation_energy_with_fermi_level_at_valence_band_top_eV": {"+2": -0.42, "+1": null}, "formation_energy_with_fermi_level_in_mid_gap_eV": 2.11, "growth_for_these_energies": {"favours_the_defect": "most", "chemical_potentials_from_elements_at_0_K_eV": {"Sr": 0.0}, "in_equilibrium_with": ["elemental Sr"]}, "opposite_growth": {"chemical_potentials_from_elements_at_0_K_eV": {"Sr": -1.68}, "in_equilibrium_with": ["N₂ gas at 1000 K and 1 bar", "solid VN from the Materials Project"], "adds_to_formation_energy_eV": 1.68}, "unpaired_electrons": {"+2": 0, "+1": 1}}, "structure": {"cell": {"a": 5.703, "b": 10.987, "c": 12.296, "beta": 90.75}, "sites": [["Sr", "8f", 0.2456, 0.1109, 0.4228], ["Sr", "8f", 0.2464, 0.1973, 0.8539], ["V", "8f", 0.2449, 0.4978, 0.3359], ["N", "4e", 0, 0.0237, 0.25], ["N", "4e", 0, 0.5516, 0.25], ["N", "8f", 0.2239, 0.3399, 0.3666], ["N", "8f", 0.2394, 0.0894, 0.0467]], "relaxed_in": "r²SCAN", "starting_structure": "a calculated one from the Materials Project"}, "ground_state": {"method": "r²SCAN", "program": "our DFT code", "energy_above_hull_meV_per_atom": 0, "magnetic_order": "none"}, "notes_on_the_results": {"notes": ["Aligned by the mean electrostatic potential, HSE06's valence-band top lies 0.40 eV below r²SCAN's, and its conduction-band bottom 0.28 eV above r²SCAN's, whose gap is 1.85 eV with the supercell's settings. Unless it is said below, a deep level stays put while those edges move, so its depth changes by that edge's shift.", "It isn't known whether the defect can turn negative.", "At a charge of +2, it has 3 N at 2.41 to 2.49 Å and 2 Sr at 2.84 Å, and 2 Sr atoms have moved 0.8 Å away from it. At a charge of +1 the defect has the localised electron. 39% of its orbital is on one V, with 35% in all on three more V, up to 5.6 Å away. The first V's 4 bonds to N, of 1.77 to 1.87 Å, lengthen by between 0.03 and 0.08 Å.", "The following capture's numbers are only for information, and aren't settled, since the energy of one of its two charges isn't. At a charge of +1 the defect can capture a hole from the valence-band top, which frees 2.07 eV. The atoms then move, by 1.0 amu^½ Å in mass-weighted distance, and give 0.40 eV to phonons, so the emission peaks at 1.67 eV. Of that relaxation, 0.13 eV is the correction for the cell's size, mostly for the ions' polarisation beyond it. The motion and its forces are only those within the cell. By the forces that set off that motion, the phonons' mean energy is 97 meV, and so the Huang–Rhys factor is 4.1. That makes the band 0.46 eV wide at half its height in the cold, and 0.47 eV at 300 K. The two states' parabolas cross 1.7 eV up, which is the classical barrier to capture without light. Any error in HSE06's gap passes into these energies.", "At a charge of +1 the electron is loosely trapped. In our tests such ones came out up to 1.1 eV deeper than in HSE06, so that charge's energy and levels aren't settled. Whether a charge more negative than +1 is stable isn't known, since that turns on an energy that this method can't give.", "These numbers aren't settled, and are only for information. With the Fermi level at the valence-band top, the formation energy came out at 1.65 eV at a charge of +1 and 4.15 eV or less at 0. A bound isn't a run's energy, but that of the next charge with a weakly bound carrier added. A localised carrier's energy is from an orbital of the distorted cell without it, and moves with its band edge from r²SCAN to HSE06. Counted from the valence-band top, the runs put the level (+2/+1) at 2.07 eV.", "N₂ is taken as no richer than at 1000 K and 1 bar, and all else is at 0 K. With the Fermi level less than 0.21 eV above the valence-band top its energy is below zero, so it would form until it had pushed the Fermi level back."]}, "run_times": {"this_property": ["Our DFT code, r²SCAN single point (24 atoms, 30 k-points): 16 s on 4 vCPUs (AMD EPYC).", "Our DFT code, HSE06 single point with band energies (24 atoms, 30 k-points, bands at 5 k-points): 4.6 min on 16 vCPUs (AMD EPYC).", "Our DFT code, r²SCAN single point with band energies (24 atoms, 75 k-points, bands at 4 k-points): 12 s on 16 vCPUs (AMD EPYC).", "Our DFT code, r²SCAN DFPT Γ-point phonons, permittivity and Born charges with their ground state (24 atoms, 48 k-points, further k-points of its own for the field's response): 99 s on 16 vCPUs (AMD EPYC).", "pydefect, finite-size charge corrections, 13 runs: 2 to 3 s each on 4 vCPUs (AMD EPYC), summing to 31 s.", "Its runs, timed or not, include those on the perfect crystal, and any on an element, but not those behind its hull of competing phases."]}}